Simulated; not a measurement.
{"formula": "Mg2AgIn2", "space_group": "Amm2", "property": "electric field gradients and quadrupole couplings", "method": {"name": "r²SCAN", "program": "dft", "known_error": "In our tests on 74 crystals, 83 quadrupole couplings of various elements lay typically 10% from the measured ones, and within 25% four times in five, though small ones can be far off."}, "notes": ["The gradients are for atoms at rest. Vzz is the tensor's principal value of largest size. A coupling is the size of eQVzz/h, for the isotope's tabulated quadrupole moment Q (Stone, IAEA, INDC(NDS)-0833, 2021). A site's number counts its element's sites in the structure's order.", "Spin–orbit coupling is left out, which can move the gradients at and beside In. In our tests it moved some heavy elements' by next to nothing, and Bi's in Bi₂Se₃ by over half."], "caution": "Some of these results are doubtful; see the notes after them.", "values": {"sites": {"Mg1": {"Vzz_1e21_V_per_m2": 0.35, "asymmetry": 0.33, "isotope": "25Mg", "quadrupole_coupling_size_MHz": 1.7, "highest_NQR_line_MHz": 0.499}, "Mg2": {"Vzz_1e21_V_per_m2": 0.1, "asymmetry": 0.65, "isotope": "25Mg", "quadrupole_coupling_size_MHz": 0.475, "highest_NQR_line_MHz": 0.133}, "Ag": {"Vzz_1e21_V_per_m2": 6.06, "asymmetry": 0.28}, "In1": {"Vzz_1e21_V_per_m2": 5.58, "asymmetry": 0.52, "Vzz_axis": "along a", "isotope": "115In", "quadrupole_coupling_size_MHz": 104, "highest_NQR_line_MHz": 17.0}, "In2": {"Vzz_1e21_V_per_m2": 7.76, "asymmetry": 0.94, "Vzz_axis": "along a", "isotope": "115In", "quadrupole_coupling_size_MHz": 145, "highest_NQR_line_MHz": 22.3}}}, "structure": {"cell": {"a": 3.186, "b": 4.596, "c": 14.836}, "sites": [["Mg", "2a", 0, 0, 0], ["Mg", "2a", 0, 0, 0.2234], ["Ag", "2b", 0.5, 0, 0.4184], ["In", "2b", 0.5, 0, 0.6081], ["In", "2b", 0.5, 0, 0.8138]], "relaxed_in": "r²SCAN", "starting_structure": "a calculated one from the Alexandria database"}, "ground_state": {"method": "r²SCAN", "program": "dft", "energy_above_hull_meV_per_atom": 49, "magnetic_order": "none"}, "notes_on_the_results": {"notes": ["At In1, a coarser mesh of k-points changes the gradient by 6%.", "By Löwdin's projections, In1's p orbital along the axis of Vzz holds 0.79 electrons, and the two across it 1.03 each on average; In2's p orbital along the axis of Vzz holds 0.80 electrons, and the two across it 1.05 each on average. These counts move charge from anions to cations, so they compare only between sites with like neighbours, and to about 0.03 electron. In our tests such counts followed large changes of a gradient, but not always those of about 10%.", "At Mg1, Mg2 and Ag, a coarser mesh of k-points may change the gradient by up to a quarter, or by 0.04 × 10²¹ V/m² where it is small.", "Where the asymmetry is near 1, Vzz's sign and axis say little."]}, "run_times": {"this_property": ["r²SCAN single point with electric field gradients (5 atoms, 3,648 k-points): 23 s on 16 vCPUs (AMD EPYC).", "r²SCAN single point with electric field gradients (5 atoms, 1,800 k-points): 38 s on 4 vCPUs (AMD EPYC).", "r²SCAN single point (5 atoms, 864 k-points): 28 s on 4 vCPUs (AMD EPYC).", "Together these used 11 vCPU-minutes."]}}